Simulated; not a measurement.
{"formula": "NaHf2(AsO4)3", "space_group": "R-3c", "property": "vacancy", "of": {"defect": "O vacancy", "site": ["O", "36f", 0.0111, 0.1923, 0.1902], "charge": 0}, "method": {"name": "r²SCAN supercell, relaxed in a fixed cell", "program": "dft", "known_error": "In 25 pure metals the vacancy's energy was 0.3 eV from the measured one on average and up to 1.1 eV off, and O's in twelve oxides 0.8 eV and up to 1.9; no alloy or metallic compound was checked, and of magnetic compounds only two oxides, whose O vacancies were 0.3 and 0.9 eV too high."}, "notes": ["It is in a supercell of 108 atoms that repeats every 9.3 Å.", "In the compound the chemical potential of O is at most its element's, and wherever it is lower, the vacancy costs less by as much.", "Only the neutral defect was calculated, though in a crystal with a gap a charged one may cost less.", "An element's sites are numbered in the order in which the structure lists them.", "The values leave out spin–orbit coupling.", "The remaining notes are on the crystal's structure and ground state.", "The gap in r²SCAN is typically 20 to 30% too narrow, by our tests."], "values": {"formation_energy_with_its_atom_put_in_its_element_eV": 2.92, "the_same_with_no_atom_moved_eV": 4.04, "element_as": "O₂ molecules", "change_of_net_moment_muB": 0.0}, "structure": {"cell": {"a": 9.168, "c": 22.932}, "sites": [["Na", "6b", 0, 0, 0], ["Hf", "12c", 0, 0, 0.1426], ["As", "18e", 0.2909, 0, 0.25], ["O", "36f", 0.0111, 0.1923, 0.1902], ["O", "36f", 0.0227, 0.1838, 0.9166]], "relaxed_in": "r²SCAN", "starting_structure": "a calculated one from the Materials Cloud three-dimensional crystals database, as copied in the data set Massive Atomic Diversity"}, "ground_state": {"method": "r²SCAN", "program": "dft", "energy_above_hull_meV_per_atom": 0, "magnetic_order": "none"}, "notes_on_the_results": {"notes": ["Of the sites that DFT relaxed, the cheapest is O1.", "Relaxing moves the nearest atom, As, by 0.41 Å inwards. The distances that shorten by 0.4 Å or more, to under 3.6 Å, are 1 Na–O from 3.88 to 3.20 Å and 1 Na–O from 3.88 to 3.37 Å. One further Na atom moves by 0.6 Å.", "The crystal's gap in r²SCAN is 4.97 eV, and the vacancy leaves 2.0 electrons in it, about 0.6 eV above the valence band.", "A learned potential (PET-OMat) gave DFT its first guesses, and found no other low minimum by pushing the atoms around this vacancy. From the undistorted crystal, DFT reached the same energy. Also relaxed: O2, 0.03 eV higher (its largest move is Na's 0.30 Å and its highest filled level lies about 0.6 eV above the valence band)."]}, "run_times": {"this_property": ["The learned potential PET-OMat, relaxations of a supercell with a vacancy (107 atoms, 2 defect positions): 5.7 min on 16 vCPUs (AMD EPYC).", "r²SCAN relaxation in a fixed cell, 5 runs (6 k-points): from 62 s (107 atoms, 6 steps) to 3.4 min (107 atoms, 13 steps) on 16 vCPUs (AMD EPYC), summing to 9.1 min.", "r²SCAN single point, 12 runs (107 atoms): from 26 s (6 k-points) to 64 s (6 k-points, spin-polarised) on 16 vCPUs (AMD EPYC), summing to 10 min.", "r²SCAN single point, 2 runs (36 atoms): 14 s (3×3×3 k-mesh) and 16 s (18 k-points) on 4 vCPUs (AMD EPYC).", "Together these used 6.8 vCPU-hours.", "Its runs, timed or not, include those on the perfect crystal, but not any shared ones behind its element's energy."]}}